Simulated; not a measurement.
{"formula": "CrSn(PO4)2", "space_group": "P2_1/m", "property": "band gap and magnetic moments under pressure", "method": {"name": "r²SCAN+U (U = 1 eV on Cr), from cells of slightly less and more volume with the shape and atoms relaxed, at 0 K", "program": "dft", "known_error": "In our tests of r²SCAN on nine mostly stiff crystals without moments, the gap's dE/d ln V was on average 1.0 eV from the measured one and its dE/dP 7 meV per GPa, though a soft crystal's error per GPa can be many times that, and those tests say nothing of a magnet's slopes."}, "notes": ["The slopes leave out spin–orbit coupling, which can change them.", "The remaining notes are on the crystal's structure and ground state.", "In our tests on oxides, the gap in r²SCAN with a U missed measured ones by 0.5 eV on average, and was about as often too wide as too narrow.", "r²SCAN+U can choose the wrong magnetic order, or give one to a crystal that really has none."], "caution": "Some of these results are doubtful; see the notes after them.", "structure": {"cell": {"a": 4.934, "b": 6.034, "c": 9.96, "beta": 91.54}, "sites": [["Cr", "2e", 0.0912, 0.25, 0.2181], ["Sn", "2e", 0.4387, 0.25, 0.7174], ["P", "2e", 0.6085, 0.25, 0.4087], ["P", "2e", 0.8823, 0.25, 0.904], ["O", "2e", 0.1834, 0.25, 0.8701], ["O", "2e", 0.3051, 0.25, 0.3895], ["O", "2e", 0.6856, 0.25, 0.5597], ["O", "2e", 0.8532, 0.25, 0.053], ["O", "4f", 0.2741, 0.5554, 0.1687], ["O", "4f", 0.2556, 0.5457, 0.6591]], "relaxed_in": "r²SCAN+U (U = 1 eV on Cr)", "starting_structure": "a calculated one from the Materials Project"}, "values": {"gap_slope_with_pressure_meV_per_GPa": null, "gap_slope_with_log_volume_eV": null, "least_direct_gap_slope_with_log_volume_eV": null, "log_moment_slope_with_log_volume": 0.06, "hydrostatic_bulk_modulus_GPa": 41.7}, "ground_state": {"method": "r²SCAN+U", "program": "dft", "energy_above_hull_meV_per_atom": 95, "band_gap_eV": 0.62, "band_gap_with_spin_orbit_eV": 0.62, "magnetic_order": "antiferromagnetic"}, "notes_on_the_results": {"notes": ["With 2% less and more volume (steps of 0.02 in ln V), and the shape and atoms relaxed, in the same magnetic order, the pressure changes by +0.88 and −0.79 GPa, which is a bulk modulus of 41.7 GPa. Each 1% of volume changes a by 0.27%, b by 0.36% and c by 0.38%, and the angles too.", "The r²SCAN+U gap changes by −57 meV when squeezed and by +74 meV when stretched. Those make no single slope. The squeezed side alone gives a dE/d ln V of 2.83 eV and the stretched side 3.71, and neither counts as a result.", "The least direct gap changes by −56 meV when squeezed and by +75 meV when stretched. Those make no single slope. The squeezed side alone gives a dE/d ln V of 2.82 eV and the stretched side 3.73, and neither counts as a result.", "The integral of the spin density's size, which is 0.34 μB per atom, changes by −0.10% when squeezed and by +0.14% when stretched, so d ln m/d ln V is 0.06."]}, "run_times": {"this_property": ["r²SCAN+U relaxation in a fixed cell, 9 runs (48 atoms, 60 k-points, spin-polarised): from 2.2 min (4 steps) to 4.0 min (8 steps) on 16 vCPUs (AMD EPYC), summing to 29 min.", "r²SCAN+U single point with band energies, 3 runs (48 atoms, 60 k-points, bands at 50 k-points, spin-polarised): 64 to 98 s each on 16 vCPUs (AMD EPYC), summing to 4.1 min.", "Together these used 8.7 vCPU-hours."]}}